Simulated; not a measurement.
{"formula": "WFeRuZn", "space_group": "F-43m", "property": "plasma frequency and Fermi velocity", "method": {"name": "r²SCAN", "program": "The DFT code and BoltzTraP2 26.3.1", "known_error": "In our tests on 28 metals, its plasma frequencies missed the measured ones by 13% in the median and were mostly too high, most of all in the magnets Fe and FeSn, at 1.7 and 2.6 times the measured."}, "notes": ["BoltzTraP2 interpolated the bands from 1152 irreducible k-points. The sums over the Fermi surface are at 300 K, without spin–orbit coupling, averaged over magnetic domains. The plasma frequency is Drude's, unscreened. All electrons are taken to have one mean free path λ, which isn't calculated. Correlations that make electrons heavier are left out.", "These are the figures of the magnetic order that is given, and can change much with that order.", "The remaining notes are on the crystal's structure and ground state.", "r²SCAN puts the magnetic metals Cr, Fe and Co too low in energy beside many of their compounds, so one that has been made can seem unstable, most of all where that element is among its competing phases.", "r²SCAN can give a metal moments that are too large, or that the real one lacks, and can choose the wrong order."], "caution": "The crystal's structure or ground state is in some doubt; see the notes after the results.", "structure": {"cell": {"a": 6.007}, "sites": [["W", "4a", 0, 0, 0], ["Fe", "4c", 0.25, 0.25, 0.25], ["Ru", "4d", 0.75, 0.75, 0.75], ["Zn", "4b", 0.5, 0.5, 0.5]], "relaxed_in": "r²SCAN", "starting_structure": "a calculated one from the Open Quantum Materials Database"}, "values": {"plasma_frequency_eV": 2.21, "rms_fermi_velocity_1e5_m_per_s": 2.1, "resistivity_times_mean_free_path_1e-16_ohm_m2": 23.8}, "ground_state": {"method": "r²SCAN", "program": "dft", "energy_above_hull_meV_per_atom": 150, "magnetic_order": "antiferromagnetic"}, "notes_on_the_results": {"notes": ["On their own k-mesh, these sums have 0.58 states per eV and atom at the Fermi level.", "The remaining notes are on the crystal's structure and ground state.", "In its magnetic order, a distortion strains the crystal by up to 0.6%, which is averaged out in the structure that is given."]}, "run_times": {"this_property": ["r²SCAN single point with band energies, 8 runs (8 atoms, 768 k-points, spin-polarised): from 17 s (bands at 189 k-points) to 47 s (bands at 320 k-points) on 16 vCPUs, summing to 3.6 min.", "BoltzTraP2, band interpolation and Boltzmann transport, 4 runs (8 atoms, 16 bands): from 5 s (75 irreducible k-points) to 13 s (1,152 irreducible k-points) on 4 vCPUs, summing to 30 s.", "Together these used 59 vCPU-minutes."]}}